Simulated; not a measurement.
{"formula": "Na2Ti6O13", "space_group": "C2/m", "property": "an insulator's quasiparticle gap, as photoemission measures it", "method": {"name": "G₀W₀, starting from the crystal as relaxed in r²SCAN", "program": "dft", "settings": {"start": "PBE"}, "as_run": ["G₀W₀ from PBE, by the DFT code, on the structure that r²SCAN relaxed in the DFT code, with the screening's full dependence on frequency and without spin–orbit coupling or phonons."], "by_quantity": ["band gap, least direct gap: G₀W₀ from PBE"], "in_general": "One step of many-body perturbation theory corrects a starting functional's band edges for screened exchange and correlation. Excitons, phonons and spin–orbit coupling, which usually lower absorption edges, are left out. Started from r²SCAN it averaged 0.1 eV above 24 simple solids' measured gaps, and started from HSE06 0.3, scattering by 0.2. Those tests extrapolated the basis, where this calculation takes the DFT code's correction for it, and their errors needn't hold where compact d or f levels form a band edge. The DFT code calculates the quasiparticle levels. Our own scripts extrapolate them in k-points, apply the DFT code's correction for the incomplete basis, interpolate the corrections onto the crystal's denser bands, and for heavy atoms may estimate spin–orbit coupling from its effect in r²SCAN.", "caveats": ["One step of GW depends on its start. From PBE it usually leaves gaps too narrow, most with shallow filled d levels, or where it more than doubles PBE's gap."]}, "notes": ["G₀W₀ from PBE, by the DFT code, on the structure that r²SCAN relaxed in the DFT code, with the screening's full dependence on frequency and without spin–orbit coupling or phonons."], "caution": "Some of these results are doubtful; see the notes after them.", "values": {"band_gap_by_G₀W₀_from_PBE_in_eV": 4.71, "least_direct_gap_by_G₀W₀_from_PBE_in_eV": 4.71, "excess_of_the_least_direct_gap_over_the_band_gap_by_G₀W₀_from_PBE_in_eV": 0}, "structure": {"cell": {"a": 15.103, "b": 3.727, "c": 9.204, "beta": 98.97}, "sites": [["Na", "4i", 0.4618, 0, 0.2667], ["Ti", "4i", 0.1148, 0, 0.0956], ["Ti", "4i", 0.1655, 0, 0.4356], ["Ti", "4i", 0.227, 0, 0.7696], ["O", "2a", 0, 0, 0], ["O", "4i", 0.0699, 0, 0.2917], ["O", "4i", 0.1262, 0, 0.6141], ["O", "4i", 0.1625, 0, 0.9127], ["O", "4i", 0.2407, 0, 0.2464], ["O", "4i", 0.2974, 0, 0.571], ["O", "4i", 0.3557, 0, 0.8819]], "relaxed_in": "r²SCAN", "starting_structure": "a measured one from the Crystallography Open Database"}, "notes_on_the_results": {"notes": ["Band gap by G₀W₀: 4.71 eV, direct, at a point near k = (1, 0.33, 0). Other k-points, in another valley or along a flat band, lie so near an edge in energy that whether the gap is direct is too close to tell. Taken at face value, the valence band is 0.02 eV lower at the zone-boundary point k = (1, 0, −0.5) than at a point near k = (1, 0.33, 0), and the conduction band is 0.03 eV higher at the zone-boundary point k = (1, 0, −0.5) than at a point near k = (1, 0.33, 0). Here k is in the reciprocal axes of the conventional cell.", "In PBE, G₀W₀'s two edge states lie 3.10 eV apart. With bare exact exchange in place of PBE's exchange and correlation they would lie 15.9 eV apart, so screening takes back 11.2 eV. The quasiparticles' weights Z are 0.72 at the top and 0.72 at the bottom.", "Convergence: 24 k-points, with the screening and the empty bands cut off at 100 eV, give an unconverged 4.87 eV between the final edge states. Extrapolating the mesh, from 12 and 24 points, changes that by −0.01 eV. The DFT code's own correction for the incomplete basis, taken from two further runs on that finer mesh, one without it and one with it and with the program's own choice of bands and screening cutoff, changes those states' separation by −0.14 eV. An edge lies between the mesh's points, where the correction is interpolated. The numerical error is about ±0.25 eV, mostly from the basis. That error's share from the basis isn't measured for this crystal, but is taken as 40% of the correction, and at least 0.25 eV.", "The compact d levels of Ti converge very slowly with the basis in GW, so where they form a band edge, the gap rests on the DFT code's correction for that basis, and may be off by a few tenths of an eV. But its accuracy isn't established for Ti, where the error may be larger."], "on_the_method": {"caveats": ["The compact d levels of Ti converge very slowly with the basis in GW, so where they form a band edge, the gap rests on the DFT code's correction for that basis, and may be off by a few tenths of an eV. But its accuracy isn't established for Ti, where the error may be larger.", "An edge lies between the mesh's points, where the correction is interpolated. The numerical error is about ±0.25 eV, mostly from the basis. That error's share from the basis isn't measured for this crystal, but is taken as 40% of the correction, and at least 0.25 eV."], "uncertainty_of_the_calculation": {"band gap": "0.25 eV"}}}, "run_times": {"this_calculation": ["G₀W₀@PBE quasiparticle energies with their ground state (21 atoms, 12 k-points, 665 bands, 100 eV screening cutoff): 4.9 min on 4 vCPUs (AMD EPYC).", "G₀W₀@PBE quasiparticle energies with their ground state (21 atoms, 24 k-points, 665 bands, 100 eV screening cutoff): 8.9 min on 16 vCPUs (AMD EPYC).", "G₀W₀@PBE quasiparticle energies without the basis correction, with their ground state (21 atoms, 24 k-points, 665 bands, 100 eV screening cutoff): 68 s on 16 vCPUs (Intel Xeon).", "G₀W₀@PBE quasiparticle energies with the basis correction, with their ground state (21 atoms, 24 k-points, 478 bands, 100 eV screening cutoff): 62 s on 16 vCPUs (Intel Xeon).", "r²SCAN single point with band energies (21 atoms, 48 k-points, bands at 5 k-points): 17 s on 4 vCPUs (Intel Xeon Platinum 8175M).", "Together these used 3.3 vCPU-hours."]}}